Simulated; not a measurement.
{"formula": "Sr2CuAgP2", "space_group": "P-6m2", "property": "elastic stiffness", "method": {"name": "r²SCAN, from the stresses under strains of about 1% with the atoms relaxed, at 0 K", "program": "dft", "known_error": "In our tests of r²SCAN on semiconductors and insulators without moments, the bulk modulus was typically 6% from the measured one (167 crystals), and the shear modulus 4%, mostly too high (57). The strained cells have tetrahedra with Blöchl's correction."}, "notes": ["The constants are the independent ones, in Voigt's notation, with x along a and y in the plane of a and b.", "The first three moduli are a polycrystal's, as Hill's means of Reuss's and Voigt's bounds, and they give the sound speeds and the Debye temperature. The hydrostatic bulk modulus is a single crystal's, in the limit of zero pressure. The minimum conductivity is Cahill's estimate of what vibrations alone would carry in the same solid fully disordered, at high temperature, and isn't the crystal's.", "An elastically stable crystal can still have unstable vibrations."], "caution": "The crystal's structure or ground state is in some doubt; see the notes after the results.", "structure": {"cell": {"a": 4.272, "c": 8.394}, "sites": [["Sr", "2g", 0, 0, 0.247], ["Cu", "1c", "1/3", "2/3", 0], ["Ag", "1f", "2/3", "1/3", 0.5], ["P", "1d", "1/3", "2/3", 0.5], ["P", "1e", "2/3", "1/3", 0]], "relaxed_in": "r²SCAN", "starting_structure": "a calculated one from the Open Quantum Materials Database"}, "values": {"bulk_modulus_GPa": 66.1, "shear_modulus_GPa": 43.6, "young_modulus_GPa": 107, "poisson_ratio": 0.23, "elastically_stable": true, "elastic_constants_GPa": {"C11": 149, "C12": 48.5, "C13": 31.2, "C33": 94.9, "C44": 38.3}, "density_g_per_cm3": 5.11, "hydrostatic_bulk_modulus_GPa": 64.0, "bulk_modulus_bounds_GPa": [64.0, 68.3], "shear_modulus_bounds_GPa": [43.0, 44.2], "universal_anisotropy_index": 0.21, "bulk_over_shear_modulus": 1.52, "young_moduli_along_x_y_z_GPa": [128, 128, 85.0], "linear_compressibilities_along_x_y_z_per_TPa": [3.79, 3.79, 8.04], "longitudinal_sound_speed_km_per_s": 4.93, "transverse_sound_speed_km_per_s": 2.92, "mean_sound_speed_km_per_s": 3.23, "debye_temperature_K": 343, "minimum_lattice_thermal_conductivity_W_per_m_K": 0.76}, "ground_state": {"method": "r²SCAN", "program": "dft", "energy_above_hull_meV_per_atom": 30, "magnetic_order": "none"}, "notes_on_the_results": {"notes": ["The remaining notes are on the crystal's structure and ground state.", "In r²SCAN, a gap as narrow as this crystal's is often half the real one, or less."]}, "run_times": {"this_property": ["r²SCAN relaxation in a fixed cell for the elastic constants, 4 runs (6 atoms, 2,048 k-points): from 9 s (2 steps) to 33 s (4 steps) on 16 vCPUs (AMD EPYC), summing to 86 s."]}}